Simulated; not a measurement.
{"formula": "YAlSn2", "space_group": "P4/mmm", "property": "Bader charges", "method": {"name": "r²SCAN, with Bader's analysis of the density", "program": "our DFT code", "known_error": "In our tests on over 100 crystals, our DFT code's and VASP's mean charges of an element differed by 0.01 e in the median, and by about 0.3 e at most, in perchlorates, where our DFT code's match a calculation with all the electrons."}, "notes": ["A Bader charge is not an oxidation state: in a salt it's usually smaller, and in an alloy it also counts how the atoms share the space.", "Our own script averages the atoms' charges, and gives any maximum of the density on a bond between two like atoms of a non-metal or metalloid to those atoms.", "Electrons between the atoms, as in an electride, count as an atom's unless the density has a maximum there.", "The values leave out spin–orbit coupling."], "structure": {"cell": {"a": 4.607, "c": 4.46}, "sites": [["Y", "1a", 0, 0, 0], ["Al", "1c", 0.5, 0.5, 0], ["Sn", "2e", 0, 0.5, 0.5]], "relaxed_in": "r²SCAN", "starting_structure": "a calculated one from the Alexandria database"}, "values": {"mean_charges_e": {"Y": 1.51, "Al": -0.07, "Sn": -0.72}, "mean_basin_volumes_Å3": {"Y": 16.5, "Al": 21.1, "Sn": 28.6}}, "ground_state": {"method": "r²SCAN", "program": "our DFT code", "energy_above_hull_meV_per_atom": 101, "magnetic_order": "none"}, "run_times": {"this_property": ["Our DFT code, r²SCAN single point with Bader charges (4 atoms, 2,304 k-points): 23 s on 4 vCPUs (Intel Xeon)."]}}